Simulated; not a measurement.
{"material": "amorphous Ta₇₀Hf₂₂Nb₈ oxide", "family": "optical oxide films and glasses", "design": {"base": "Ta", "second": "Hf", "second_percent": 22, "third": "Nb", "third_percent": 8, "fourth": null, "fourth_percent": 0}, "nominal_atomic_percent": {"Hf": 6.49, "Nb": 2.36, "O": 70.5, "Ta": 20.65}, "method": "One cell of this glass, which learned potentials quenched from the melt and DFT then relaxed. One cell's values scatter about the glass's. Springs kept the hot anions from pairing. So fast a quench leaves more disorder than a real glass has, and the composition may really crystallise or unmix. VASP then calculated the cells in r²SCAN+rVV10 at one k-point, without spin. A cell counts as relaxed if no force is over 0.15 eV/Å. A learned potential proposes how the ions follow a strain or a field, and directions in which it slides are pinned. That can leave one cell's modulus a fifth too high. The moduli are Voigt's averages, an upper bound. Neighbours are counted within 1.32 times the cation's usual distance to its three nearest anions, and their means are over the cations. The mean bond length averages each kind of bond's median. The formation energy is from the elements' crystals and molecules, whose runs had their own cutoff and k-meshes, with no correction. The electrons' responses are plain r²SCAN's. The spectrum is of independent electrons on a finer mesh, with the empty bands raised by HSE06's shift. Tauc's line is fitted where α is 30,000 to 200,000 per cm, and no gap is given where it ends well below the cells' lowest transitions. The index is at 633 nm, from ε∞ in a finite field, with that spectrum's dispersion.", "check_against_measurements": {"summary": "Against measurements on dense films and bulk glasses of oxides and oxynitrides, this method's mean error, and its root-mean-square error in a change, were: density 1% low and 5% (45 cases); Young's modulus 18% low and 21% (29 cases); index 1% high and 3% (34 cases); dielectric constant κ 3% low and 37% (76 cases); Tauc gap 13% low and 23% (31 cases, and 1 with no value). Over amorphous materials of all sorts, they were 1% high and 2% for 50 bond lengths, and 1% high and 13% for 53 coordination numbers. No formation energy or thermal conductivity was compared.", "properties": {"density": {"bar": "met", "least_change_taken_as_resolved": "12%"}, "Young's modulus": {"bar": "missed, with an error in a change of 21% (23% among films), against a bar of 11% and 64% for predicting no change", "least_change_taken_as_resolved": "26%"}, "refractive index": {"bar": "missed, with an error in a change of 4.1% among films, against a bar of 3.5% and 19% for predicting no change", "least_change_taken_as_resolved": "7%"}, "dielectric constant κ": {"bar": "missed, with an error in a change of 37% (45% among films), against a bar of 15% and 90% for predicting no change", "least_change_taken_as_resolved": "57%"}, "Tauc gap": {"bar": "missed, with an error in a change of 23%, against a bar of 9% and 39% for predicting no change", "least_change_taken_as_resolved": "26%"}, "mean bond length": {"bar": "missed, with an error in a change of 2.7% among films, against a bar of 2% and 22% for predicting no change", "least_change_taken_as_resolved": "4%"}, "mean coordination number": {"bar": "missed, with an error in a change of 13% (15% among films), against a bar of 10% and 69% for predicting no change", "least_change_taken_as_resolved": "17%"}}}, "atoms_in_the_cell": {"Hf": 7, "Nb": 2, "O": 69, "Ta": 20}, "density_g_per_cm3": 7.915, "youngs_modulus_gpa": 89.322, "mean_coordination": 5.897, "mean_bond_length_angstrom": 2.002, "formation_energy_ev_per_atom": -3.155, "static_dielectric_constant": 18.884, "refractive_index": 2.125, "tauc_gap_ev": 4.63, "bulk_modulus_gpa": 75.794, "shear_modulus_gpa": 34.26, "electronic_dielectric_constant": 4.339, "hse06_gap_between_levels_at_gamma_ev": 4.78, "failures": [], "structure_from_the_learned_potential": {"cubic_cell_side_angstrom": 11.111, "positions_angstrom": {"Hf": [[1.826, 2.851, 10.69], [1.048, 6.884, 10.321], [7.67, 8.886, 0.849], [3.709, 5.211, 0.72], [6.717, 6.233, 9.493], [0.597, 4.925, 2.068], [0.129, 1.542, 2.691]], "Nb": [[9.16, 6.136, 0.396], [7.335, 3.138, 7.543]], "O": [[10.255, 5.814, 9.89], [7.746, 9.608, 2.741], [7.678, 5.081, 10.925], [3.646, 3.34, 0.115], [5.027, 5.478, 2.265], [2.886, 3.851, 5.239], [9.978, 1.178, 4.275], [4.685, 0.369, 1.914], [8.285, 9.497, 7.818], [1.172, 7.186, 6.239], [7.918, 7.151, 4.375], [0.166, 2.968, 9.318], [8.023, 2.658, 5.841], [6.409, 2.034, 1.11], [7.498, 7.194, 7.779], [5.505, 8.071, 8.983], [1.155, 9.745, 5.522], [11.022, 6.645, 1.017], [6.214, 0.692, 4.509], [7.51, 4.519, 2.518], [11.057, 8.109, 8.507], [1.836, 1.328, 3.985], [1.011, 2.814, 1.356], [5.889, 8.687, 5.856], [2.904, 7.174, 0.413], [1.68, 10.287, 8.088], [3.768, 6.405, 4.993], [1.32, 5.573, 8.669], [9.748, 4.469, 1.369], [4.612, 2.953, 3.487], [5.689, 8.211, 0.615], [2.365, 8.069, 3.791], [0.628, 10.939, 1.847], [5.499, 2.477, 7.1], [2.692, 7.794, 9.059], [8.16, 7.525, 10.369], [5.604, 10.672, 8.0], [0.989, 8.913, 10.772], [2.804, 1.965, 8.604], [1.226, 0.797, 10.316], [9.864, 8.265, 5.852], [0.314, 3.931, 6.572], [8.324, 10.403, 5.278], [5.09, 1.509, 9.8], [7.659, 1.51, 8.466], [4.893, 6.057, 10.377], [5.931, 5.105, 4.601], [8.063, 7.026, 1.791], [0.302, 6.165, 3.672], [4.167, 10.086, 10.629], [8.495, 2.735, 10.669], [10.414, 8.806, 3.478], [9.803, 0.33, 10.363], [9.766, 5.982, 7.303], [9.614, 9.318, 0.71], [0.311, 3.467, 3.712], [9.113, 3.558, 8.195], [9.568, 1.844, 1.693], [3.425, 8.672, 6.52], [3.637, 0.451, 6.478], [6.955, 10.579, 11.05], [1.623, 4.959, 0.115], [3.753, 10.128, 4.203], [1.349, 1.431, 6.385], [5.489, 7.722, 3.401], [10.426, 0.897, 7.893], [7.644, 2.08, 3.158], [6.603, 4.678, 8.242], [2.637, 4.971, 2.611]], "Ta": [[8.689, 8.876, 4.181], [4.548, 1.189, 7.965], [6.759, 6.094, 3.224], [4.269, 8.149, 10.559], [8.215, 3.07, 1.392], [4.25, 8.269, 4.664], [11.087, 10.32, 0.219], [9.369, 1.793, 9.303], [1.876, 8.432, 7.487], [8.182, 1.13, 4.754], [1.134, 0.901, 8.336], [9.414, 7.857, 7.578], [5.694, 1.597, 2.959], [6.469, 9.019, 7.58], [1.259, 3.018, 5.283], [2.423, 11.035, 5.146], [5.389, 0.37, 0.115], [4.06, 4.848, 3.987], [0.683, 7.785, 4.472], [10.839, 4.755, 8.235]]}}, "structure_relaxed_by_dft": {"cubic_cell_side_angstrom": 10.892, "positions_angstrom": {"Hf": [[1.91, 3.175, 10.23], [0.793, 6.714, 10.204], [7.497, 8.802, 0.778], [3.732, 5.268, 0.96], [6.517, 6.185, 9.298], [0.605, 4.801, 2.064], [0.428, 1.485, 2.456]], "Nb": [[8.712, 5.742, 0.619], [6.717, 3.613, 6.643]], "O": [[9.911, 5.645, 9.724], [7.568, 9.476, 2.657], [7.424, 4.785, 10.508], [3.657, 3.515, 0.053], [5.07, 5.107, 2.488], [2.561, 3.61, 5.192], [10.225, 1.335, 4.282], [4.854, 0.16, 2.076], [8.176, 9.441, 7.701], [1.26, 6.897, 6.246], [7.904, 6.872, 4.464], [10.671, 2.558, 8.685], [8.093, 3.068, 5.464], [6.271, 2.015, 1.195], [7.38, 7.174, 7.656], [5.39, 8.041, 8.893], [1.304, 9.413, 5.6], [10.549, 6.469, 1.076], [6.451, 0.854, 4.806], [7.727, 4.513, 2.221], [10.89, 7.814, 8.411], [1.933, 1.236, 3.938], [1.203, 2.867, 1.244], [5.961, 8.601, 5.676], [2.93, 7.225, 0.797], [1.716, 10.038, 8.133], [3.971, 6.082, 5.13], [1.203, 4.733, 8.843], [9.723, 4.021, 1.023], [4.628, 2.681, 3.612], [5.535, 8.252, 0.743], [2.47, 7.756, 3.839], [0.838, 10.603, 1.734], [4.921, 2.943, 6.52], [2.568, 7.422, 9.051], [7.978, 7.3, 10.308], [5.521, 10.609, 7.825], [0.878, 8.715, 10.632], [2.669, 2.064, 8.468], [1.32, 1.025, 10.298], [9.835, 8.111, 5.716], [0.036, 3.882, 6.358], [8.466, 10.159, 5.011], [4.902, 1.649, 9.664], [6.758, 1.96, 7.784], [4.797, 6.079, 10.335], [6.115, 4.678, 4.783], [7.837, 6.958, 1.89], [0.272, 5.995, 3.689], [3.888, 10.035, 10.493], [8.142, 2.03, 10.308], [10.336, 8.584, 3.325], [10.168, 0.219, 9.106], [9.476, 5.889, 7.091], [9.277, 9.65, 0.416], [0.263, 3.401, 3.508], [8.58, 3.575, 8.033], [9.625, 1.41, 1.39], [3.606, 8.347, 6.603], [3.587, 0.624, 6.475], [6.724, 10.428, 10.632], [1.698, 5.12, 0.313], [3.817, 9.859, 4.277], [1.029, 1.218, 6.392], [5.522, 7.38, 3.406], [9.035, 1.066, 6.794], [7.805, 1.904, 3.056], [6.224, 4.942, 7.794], [2.641, 4.82, 2.786]], "Ta": [[8.591, 8.627, 3.984], [4.737, 1.477, 7.776], [6.77, 5.807, 3.342], [4.083, 8.109, 10.503], [8.234, 2.661, 1.23], [4.304, 7.973, 4.683], [0.062, 10.304, 0.053], [8.817, 1.704, 8.566], [1.951, 8.207, 7.426], [8.453, 1.201, 4.975], [1.094, 0.89, 8.337], [9.259, 7.765, 7.43], [5.847, 1.408, 3.108], [6.346, 8.948, 7.462], [0.88, 2.78, 5.189], [2.492, 10.809, 5.168], [5.216, 0.439, 0.178], [3.95, 4.464, 4.164], [0.734, 7.58, 4.484], [10.316, 4.544, 8.101]]}}, "run_times": ["melt and quench on the learned potential PET-MAD-S 1.6 (with VASP's single points, to correct its pressure), 6 runs (98 to 102 atoms): 5,066 to 7,102 s each on 4 vCPUs (AMD EPYC).", "r²SCAN+rVV10 relaxation in VASP, 6 runs (98 to 102 atoms): 432 to 2,226 s each on 16 vCPUs (AMD EPYC, Intel Xeon).", "r²SCAN response to a field in VASP, 4 runs (98 to 102 atoms): 1,561 to 3,405 s each on 16 vCPUs (AMD EPYC, Intel Xeon).", "r²SCAN response to a field in VASP (again, by damped steps, as the Born charges had missed their sum rule) (98 atoms): 2,816 s on 16 vCPUs (Intel Xeon).", "r²SCAN+rVV10 force constants in VASP, 4 runs (98 to 102 atoms): 712 to 918 s each on 16 vCPUs (AMD EPYC, Intel Xeon).", "r²SCAN+rVV10 elastic constants in VASP, 6 runs (98 to 102 atoms): 913 to 2,507 s each on 16 vCPUs (AMD EPYC, Intel Xeon).", "HSE06 levels in VASP, 4 runs (98 to 102 atoms): 233 to 350 s each on 16 vCPUs (Intel Xeon).", "r²SCAN optical spectrum in VASP, 4 runs (98 to 102 atoms): 482 to 874 s each on 16 vCPUs (AMD EPYC, Intel Xeon)."]}